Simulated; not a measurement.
{"formula": "CoPt12Ga3", "space_group": "P4/mmm", "property": "Bader charges", "method": {"name": "r²SCAN, with Bader's analysis of the density", "program": "our DFT code", "known_error": "In our tests on over 100 crystals, our DFT code's and VASP's mean charges of an element differed by 0.01 e in the median, and by about 0.3 e at most, in perchlorates, where our DFT code's match a calculation with all the electrons."}, "notes": ["Sites are numbered by element in the order of the structure's list, and are given only where an element's atoms differ by 0.05 e or more.", "A Bader charge is not an oxidation state: in a salt it's usually smaller, and in an alloy it also counts how the atoms share the space.", "Our own script averages the atoms' charges, and gives any maximum of the density on a bond between two like atoms of a non-metal or metalloid to those atoms.", "Electrons between the atoms, as in an electride, count as an atom's unless the density has a maximum there.", "The values leave out spin–orbit coupling.", "The remaining notes are on the crystal's structure and ground state.", "r²SCAN puts the magnetic metals Cr, Fe and Co too low in energy beside many of their compounds, so one that has been made can seem unstable, most of all where that element is among its competing phases.", "r²SCAN can give a metal moments that are too large, or that the real one lacks, and can choose the wrong order."], "caution": "The crystal's structure or ground state is in some doubt; see the notes after the results.", "structure": {"cell": {"a": 3.897, "c": 15.62}, "sites": [["Co", "1a", 0, 0, 0], ["Pt", "1c", 0.5, 0.5, 0], ["Pt", "1d", 0.5, 0.5, 0.5], ["Pt", "2h", 0.5, 0.5, 0.2489], ["Pt", "4i", 0, 0.5, 0.1228], ["Pt", "4i", 0, 0.5, 0.3745], ["Ga", "1b", 0, 0, 0.5], ["Ga", "2g", 0, 0, 0.2502]], "relaxed_in": "r²SCAN", "starting_structure": "a calculated one from the Alexandria database"}, "values": {"mean_charges_e": {"Co": 0.82, "Pt": -0.32, "Ga": 0.99}, "charges_of_unlike_sites_e": {"Pt1": -0.23, "Pt2": -0.34, "Pt3": -0.34, "Pt4": -0.3, "Pt5": -0.33}, "mean_basin_volumes_Å3": {"Co": 9.7, "Pt": 16.4, "Ga": 10.2}}, "ground_state": {"method": "r²SCAN", "program": "our DFT code", "energy_above_hull_meV_per_atom": 21, "magnetic_order": "ferromagnetic", "kind_of_order_is_decided_in_this_method": false}, "notes_on_the_results": {"notes": ["The remaining notes are on the crystal's structure and ground state.", "The magnetic order is undecided, since the lowest states are too close to rank with confidence."]}, "run_times": {"this_property": ["Our DFT code, r²SCAN single point with Bader charges (16 atoms, 1,152 k-points, spin-polarised): 3.3 min on 16 vCPUs (Intel Xeon)."]}}